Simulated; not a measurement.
{"formula": "CsY(NH2)4", "space_group": "C2/c", "property": "refractive index and optical absorption", "method": {"name": "r²SCAN by independent particles, moved to HSE06's gap, without excitons, local fields, phonons or spin–orbit coupling", "program": "dft", "known_error": "In our tests on 54 crystals with direct gaps over 1.2 eV, it missed the refractive index measured below the gap by 3% on average, while Abbe numbers were about a quarter too high, and absorption near the edge was often only half the measured."}, "notes": ["The onsets share the error of HSE06's gap. In our tests on 150 semiconductors to which it gave 1 to 4 eV, HSE06 missed the measured gap by 0.3 eV on average, and was up to about 1 eV too narrow in ionic ones.", "The remaining notes are on the crystal's structure and ground state.", "The gap in r²SCAN is typically 20 to 30% too narrow, by our tests."], "values": {"refractive_index_at_long_wavelengths": 1.65, "electronic_permittivity": 2.71, "refractive_index_at_589_nm": 1.67, "refractive_index_at_589_nm_by_polarisation": {"at 40° from a": 1.65, "at 18° from c": 1.68, "along b": 1.69}, "birefringence_at_long_wavelengths": 0.031, "birefringence_at_589_nm": 0.04, "abbe_number": 33, "onset_of_direct_absorption_at_1_per_μm_eV": 4.09, "onset_above_band_gap_eV": 0.15, "onset_of_direct_absorption_at_10_per_μm_eV": 5.44, "direct_absorption_at_589_nm_per_μm": 0, "efficiency_of_an_ideal_solar_cell_0.5_μm_thick_by_direct_absorption_percent": 0.0}, "structure": {"cell": {"a": 7.329, "b": 17.94, "c": 5.827, "beta": 112.77}, "sites": [["Cs", "4e", 0, 0.193, 0.25], ["Y", "4e", 0, 0.4362, 0.25], ["N", "8f", 0.204, 0.3457, 0.1745], ["N", "8f", 0.1944, 0.4594, 0.6798], ["H", "8f", 0.1551, 0.3174, 1.0099], ["H", "8f", 0.166, 0.02, 0.2695], ["H", "8f", 0.1579, 0.1372, 0.8053], ["H", "8f", 0.1994, 0.4253, 0.8224]], "relaxed_in": "r²SCAN", "starting_structure": "a guess, made by putting other elements into another crystal's structure, and relaxing or resizing it with learned potentials"}, "ground_state": {"method": "r²SCAN", "program": "dft", "energy_above_hull_meV_per_atom": 0, "magnetic_order": "none"}, "notes_on_the_results": {"notes": ["Every transition is moved up by 0.89 eV, which makes the least direct gap 4.02 eV, as in HSE06. The band gap in HSE06 is 3.94 eV, and without phonons nothing is absorbed between the two.", "The transition across r²SCAN's least direct gap, at Γ, is weak: its Kane energy 2|p|²/m is 0.61 eV, as a mean over polarisations. The first transition at that point whose mean Kane energy is 1 eV or more lies 0.10 eV higher.", "Some polarisation reaches 1 per μm at 4.03 eV, and at 4.43 eV all of them do, a spread of 0.40 eV. The first polarisation lies nearly perpendicular to the ab plane and the last at 8° from a, 89° apart.", "Up to 11 eV, the mean ε₂, smoothed by 0.1 eV, has a peak of 1.9 at 7.5 eV."]}, "run_times": {"this_property": ["HSE06 single point with band energies (28 atoms, 24 k-points, bands at 3 k-points): 25 s on 16 vCPUs (Intel Xeon).", "r²SCAN single point with independent-particle optics (28 atoms, 48 k-points, 137 bands, k·p interpolation between the k-points): 1.9 min on 4 vCPUs (Intel Xeon).", "r²SCAN single point with independent-particle optics (28 atoms, 48 k-points, 1 k-point for the optics, 53 empty bands): 39 s on 4 vCPUs (Intel Xeon).", "Together these used 17 vCPU-minutes."]}}